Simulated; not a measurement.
{"formula": "Mg5ZnGa4", "space_group": "P4/mmm", "property": "electric field gradients and quadrupole couplings", "method": {"name": "r²SCAN", "program": "dft", "known_error": "In our tests on 74 crystals, 83 quadrupole couplings of various elements lay typically 10% from the measured ones, and within 25% four times in five, though small ones can be far off."}, "notes": ["The gradients are for atoms at rest. Vzz is the tensor's principal value of largest size. A coupling is the size of eQVzz/h, for the isotope's tabulated quadrupole moment Q (Stone, IAEA, INDC(NDS)-0833, 2021). A site's number counts its element's sites in the structure's order."], "caution": "Some of these results are doubtful; see the notes after them.", "values": {"sites": {"Mg1": {"Vzz_1e21_V_per_m2": 0.21, "asymmetry": 0.0, "isotope": "25Mg", "quadrupole_coupling_size_MHz": 0.999, "highest_NQR_line_MHz": 0.3}, "Mg2": {"Vzz_1e21_V_per_m2": 0.17, "asymmetry": 0.0, "isotope": "25Mg", "quadrupole_coupling_size_MHz": 0.827, "highest_NQR_line_MHz": 0.248}, "Mg3": {"Vzz_1e21_V_per_m2": 0.19, "asymmetry": 0.0, "isotope": "25Mg", "quadrupole_coupling_size_MHz": 0.934, "highest_NQR_line_MHz": 0.28}, "Zn": {"Vzz_1e21_V_per_m2": 1.09, "asymmetry": 0.0, "isotope": "67Zn", "quadrupole_coupling_size_MHz": 3.22, "highest_NQR_line_MHz": 0.966}, "Ga1": {"Vzz_1e21_V_per_m2": -0.97, "asymmetry": 0.0, "Vzz_axis": "along c", "isotope": "69Ga", "quadrupole_coupling_size_MHz": 4.02, "highest_NQR_line_MHz": 2.01}, "Ga2": {"Vzz_1e21_V_per_m2": -1.06, "asymmetry": 0.0, "Vzz_axis": "along c", "isotope": "69Ga", "quadrupole_coupling_size_MHz": 4.4, "highest_NQR_line_MHz": 2.2}}}, "structure": {"cell": {"a": 3.227, "c": 17.649}, "sites": [["Mg", "1a", 0, 0, 0], ["Mg", "2g", 0, 0, 0.2042], ["Mg", "2g", 0, 0, 0.4062], ["Zn", "1d", 0.5, 0.5, 0.5], ["Ga", "2h", 0.5, 0.5, 0.1021], ["Ga", "2h", 0.5, 0.5, 0.3055]], "relaxed_in": "r²SCAN", "starting_structure": "a calculated one from the Alexandria database"}, "ground_state": {"method": "r²SCAN", "program": "dft", "energy_above_hull_meV_per_atom": 63, "magnetic_order": "none"}, "notes_on_the_results": {"notes": ["At Ga1, a coarser mesh of k-points changes the gradient by 8%.", "By Löwdin's projections, Ga1's p orbital along the axis of Vzz holds 1.00 electrons, and the two across it 0.90 each on average; Ga2's p orbital along the axis of Vzz holds 1.10 electrons, and the two across it 0.91 each on average. These counts move charge from anions to cations, so they compare only between sites with like neighbours, and to about 0.03 electron. In our tests an imbalance of under 0.2 electron followed the gradient poorly.", "At Mg1, Mg2, Mg3 and Zn, a coarser mesh of k-points may change the gradient by up to a quarter, or by 0.04 × 10²¹ V/m² where it is small."]}, "run_times": {"this_property": ["r²SCAN single point with electric field gradients (10 atoms, 2,166 k-points): 14 s on 16 vCPUs (AMD EPYC).", "r²SCAN single point with electric field gradients (10 atoms, 1,024 k-points): 25 s on 4 vCPUs (AMD EPYC).", "r²SCAN single point (10 atoms, 484 k-points): 17 s on 4 vCPUs (AMD EPYC).", "Together these used 6.5 vCPU-minutes."]}}